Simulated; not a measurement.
{"series": "dissociative adsorption, as the reaction changes (crystal: Si; face: (001)-2×1; cover of the other sites: none; strain: strained by +1.5% in its plane; at the two atoms of one dimer (bare Si and bare Si))", "what_changes": "the reaction", "about": "These values are gathered from the members' own records, and the series may have further members that aren't given here. A pair of members is compared in the methods that have both. The methods disagree on it if two put it in opposite orders, each by more than any stated margin, and it's otherwise too close to tell if one is within that margin. Signs are counted likewise. A percentage is null where the mean size is within the margin. Agreement between methods doesn't show that they're right.", "quantities": [{"quantity": "the barrier from the lowest earlier minimum on the surface to the saddle, in eV", "methods_and_checks": ["Plane-wave PAW DFT on slabs in the DFT code, with no zero-point terms. A learned potential proposed the structures, r²SCAN+rVV10 converged them, and any other method is a single point on those. This sort of step missed our check against measurements. Against 3 measured activation energies of hydrides' and HCl's sticking on Si(001) and Ge(001), with zero-point terms added and the lowest of our mechanisms for each, r²SCAN+rVV10 was off by 0.33 eV on average (98% of their mean size), and too low in each. On the same structures the error was 0.26 eV (77%) in HSE06-D3(BJ), 0.21 eV (62%) in rev-vdW-DF2, 0.19 eV (57%) in RPBE. An apparent activation energy of sticking is only a rough measure of the saddle's energy from the gas. RPBE has no dispersion term, so can put a state that dispersion binds, as it does a large adsorbed molecule, far too high. The methods' agreement is therefore also counted without it."], "members": [{"member": "AsH₃(g) → AsH₂* + H*", "r²SCAN+rVV10": 0.55, "HSE06-D3(BJ)": 0.61, "rev-vdW-DF2": 0.52, "RPBE": 0.5}, {"member": "BH₃(g) → BH₂* + H*", "note": "Its own record lists a doubt. In its lowest product a fragment is also bonded to a further atom of the surface, and other members may have missed such a form.", "r²SCAN+rVV10": 0.08, "HSE06-D3(BJ)": 0.08, "rev-vdW-DF2": 0.06, "RPBE": 0.06}, {"member": "GeH₄(g) → GeH₃* + H*", "r²SCAN+rVV10": 0.31, "HSE06-D3(BJ)": 0.36, "rev-vdW-DF2": 0.34, "RPBE": 0.18}, {"member": "PH₃(g) → PH₂* + H*", "r²SCAN+rVV10": 0.68, "HSE06-D3(BJ)": 0.75, "rev-vdW-DF2": 0.65, "RPBE": 0.63}, {"member": "SiH₂Cl₂(g) → SiHCl₂* + H*", "note": "Its own record lists a doubt.", "r²SCAN+rVV10": 0.24, "HSE06-D3(BJ)": 0.29, "rev-vdW-DF2": 0.31, "RPBE": 0.06}, {"member": "SiH₃CH₃(g) → SiH₂CH₃* + H*", "r²SCAN+rVV10": 0.28, "HSE06-D3(BJ)": 0.32, "rev-vdW-DF2": 0.36, "RPBE": 0.16}, {"member": "SiH₄(g) → SiH₃* + H*", "note": "Its own record lists a doubt.", "r²SCAN+rVV10": 0.19, "HSE06-D3(BJ)": 0.21, "rev-vdW-DF2": 0.25, "RPBE": 0.23}, {"member": "Si₂H₆(g) → Si₂H₅* + H*", "note": "Its own record lists a doubt.", "r²SCAN+rVV10": 0.17, "HSE06-D3(BJ)": 0.22, "rev-vdW-DF2": 0.26, "RPBE": 0.16}], "agreement": {"margin": 0.03, "all methods but RPBE": {"on_each_member's_sign": {"agree": 8, "disagree": 0}, "on_each_pair's_order": {"agree": 24, "disagree": 0, "too_close_to_tell": 4}}, "all methods": {"on_each_member's_sign": {"agree": 8, "disagree": 0}, "on_each_pair's_order": {"agree": 17, "disagree": 4, "too_close_to_tell": 7}}, "HSE06-D3(BJ) against r²SCAN+rVV10": {"on_each_member's_sign": {"agree": 8, "disagree": 0}, "on_each_pair's_order": {"agree": 25, "disagree": 0, "too_close_to_tell": 3}, "mean_difference": 0.0425, "mean_absolute_difference_as_percent_of_the_mean_size": 13.6, "mean_absolute_difference_in_changes_between_members_as_percent_of_their_mean_size": 11.1}, "rev-vdW-DF2 against r²SCAN+rVV10": {"on_each_member's_sign": {"agree": 8, "disagree": 0}, "on_each_pair's_order": {"agree": 25, "disagree": 0, "too_close_to_tell": 3}, "mean_difference": 0.0312, "mean_absolute_difference_as_percent_of_the_mean_size": 16.4, "mean_absolute_difference_in_changes_between_members_as_percent_of_their_mean_size": 26.0}, "RPBE against r²SCAN+rVV10": {"on_each_member's_sign": {"agree": 8, "disagree": 0}, "on_each_pair's_order": {"agree": 19, "disagree": 4, "too_close_to_tell": 5}, "mean_difference": -0.065, "mean_absolute_difference_as_percent_of_the_mean_size": 24.0, "mean_absolute_difference_in_changes_between_members_as_percent_of_their_mean_size": 37.5}}}, {"quantity": "the largest rise on the whole way from the reactants to the products, any desorption included, in eV", "methods_and_checks": ["Plane-wave PAW DFT on slabs in the DFT code, with no zero-point terms. A learned potential proposed the structures, r²SCAN+rVV10 converged them, and any other method is a single point on those. This sort of step missed our check against measurements. Against 3 measured activation energies of hydrides' and HCl's sticking on Si(001) and Ge(001), with zero-point terms added and the lowest of our mechanisms for each, r²SCAN+rVV10 was off by 0.33 eV on average (98% of their mean size), and too low in each. On the same structures the error was 0.26 eV (77%) in HSE06-D3(BJ), 0.21 eV (62%) in rev-vdW-DF2, 0.19 eV (57%) in RPBE. An apparent activation energy of sticking is only a rough measure of the saddle's energy from the gas. RPBE has no dispersion term, so can put a state that dispersion binds, as it does a large adsorbed molecule, far too high. The methods' agreement is therefore also counted without it."], "members": [{"member": "AsH₃(g) → AsH₂* + H*", "r²SCAN+rVV10": 0.55, "HSE06-D3(BJ)": 0.61, "rev-vdW-DF2": 0.52, "RPBE": 0.5}, {"member": "BH₃(g) → BH₂* + H*", "note": "Its own record lists a doubt. In its lowest product a fragment is also bonded to a further atom of the surface, and other members may have missed such a form.", "r²SCAN+rVV10": 0.08, "HSE06-D3(BJ)": 0.08, "rev-vdW-DF2": 0.06, "RPBE": 0.06}, {"member": "GeH₄(g) → GeH₃* + H*", "r²SCAN+rVV10": 0.31, "HSE06-D3(BJ)": 0.36, "rev-vdW-DF2": 0.34, "RPBE": 0.25}, {"member": "PH₃(g) → PH₂* + H*", "r²SCAN+rVV10": 0.68, "HSE06-D3(BJ)": 0.75, "rev-vdW-DF2": 0.65, "RPBE": 0.63}, {"member": "SiH₂Cl₂(g) → SiHCl₂* + H*", "note": "Its own record lists a doubt.", "r²SCAN+rVV10": 0.24, "HSE06-D3(BJ)": 0.29, "rev-vdW-DF2": 0.31, "RPBE": 0.31}, {"member": "SiH₃CH₃(g) → SiH₂CH₃* + H*", "r²SCAN+rVV10": 0.28, "HSE06-D3(BJ)": 0.32, "rev-vdW-DF2": 0.36, "RPBE": 0.2}, {"member": "SiH₄(g) → SiH₃* + H*", "note": "Its own record lists a doubt.", "r²SCAN+rVV10": 0.19, "HSE06-D3(BJ)": 0.21, "rev-vdW-DF2": 0.25, "RPBE": 0.23}, {"member": "Si₂H₆(g) → Si₂H₅* + H*", "note": "Its own record lists a doubt.", "r²SCAN+rVV10": 0.17, "HSE06-D3(BJ)": 0.22, "rev-vdW-DF2": 0.26, "RPBE": 0.28}], "agreement": {"margin": 0.03, "all methods but RPBE": {"on_each_member's_sign": {"agree": 8, "disagree": 0}, "on_each_pair's_order": {"agree": 24, "disagree": 0, "too_close_to_tell": 4}}, "all methods": {"on_each_member's_sign": {"agree": 8, "disagree": 0}, "on_each_pair's_order": {"agree": 19, "disagree": 3, "too_close_to_tell": 6}}, "HSE06-D3(BJ) against r²SCAN+rVV10": {"on_each_member's_sign": {"agree": 8, "disagree": 0}, "on_each_pair's_order": {"agree": 25, "disagree": 0, "too_close_to_tell": 3}, "mean_difference": 0.0425, "mean_absolute_difference_as_percent_of_the_mean_size": 13.6, "mean_absolute_difference_in_changes_between_members_as_percent_of_their_mean_size": 11.1}, "rev-vdW-DF2 against r²SCAN+rVV10": {"on_each_member's_sign": {"agree": 8, "disagree": 0}, "on_each_pair's_order": {"agree": 25, "disagree": 0, "too_close_to_tell": 3}, "mean_difference": 0.0312, "mean_absolute_difference_as_percent_of_the_mean_size": 16.4, "mean_absolute_difference_in_changes_between_members_as_percent_of_their_mean_size": 26.0}, "RPBE against r²SCAN+rVV10": {"on_each_member's_sign": {"agree": 8, "disagree": 0}, "on_each_pair's_order": {"agree": 19, "disagree": 3, "too_close_to_tell": 6}, "mean_difference": -0.005, "mean_absolute_difference_as_percent_of_the_mean_size": 19.2, "mean_absolute_difference_in_changes_between_members_as_percent_of_their_mean_size": 35.1}}}, {"quantity": "the saddle's energy from the gas, in eV", "methods_and_checks": ["Plane-wave PAW DFT on slabs in the DFT code, with no zero-point terms. A learned potential proposed the structures, r²SCAN+rVV10 converged them, and any other method is a single point on those. This sort of step missed our check against measurements. Against 3 measured activation energies of hydrides' and HCl's sticking on Si(001) and Ge(001), with zero-point terms added and the lowest of our mechanisms for each, r²SCAN+rVV10 was off by 0.33 eV on average (98% of their mean size), and too low in each. On the same structures the error was 0.26 eV (77%) in HSE06-D3(BJ), 0.21 eV (62%) in rev-vdW-DF2, 0.19 eV (57%) in RPBE. An apparent activation energy of sticking is only a rough measure of the saddle's energy from the gas. RPBE has no dispersion term, so can put a state that dispersion binds, as it does a large adsorbed molecule, far too high. The methods' agreement is therefore also counted without it."], "members": [{"member": "AsH₃(g) → AsH₂* + H*", "r²SCAN+rVV10": -0.46, "HSE06-D3(BJ)": -0.57, "rev-vdW-DF2": -0.33, "RPBE": 0.05}, {"member": "BH₃(g) → BH₂* + H*", "note": "Its own record lists a doubt. In its lowest product a fragment is also bonded to a further atom of the surface, and other members may have missed such a form.", "r²SCAN+rVV10": -2.15, "HSE06-D3(BJ)": -2.09, "rev-vdW-DF2": -1.93, "RPBE": -1.63}, {"member": "GeH₄(g) → GeH₃* + H*", "r²SCAN+rVV10": -0.17, "HSE06-D3(BJ)": -0.24, "rev-vdW-DF2": -0.1, "RPBE": 0.25}, {"member": "PH₃(g) → PH₂* + H*", "r²SCAN+rVV10": -0.62, "HSE06-D3(BJ)": -0.66, "rev-vdW-DF2": -0.49, "RPBE": -0.1}, {"member": "SiH₂Cl₂(g) → SiHCl₂* + H*", "note": "Its own record lists a doubt.", "r²SCAN+rVV10": -0.27, "HSE06-D3(BJ)": -0.4, "rev-vdW-DF2": -0.19, "RPBE": 0.31}, {"member": "SiH₃CH₃(g) → SiH₂CH₃* + H*", "r²SCAN+rVV10": -0.35, "HSE06-D3(BJ)": -0.43, "rev-vdW-DF2": -0.24, "RPBE": 0.2}, {"member": "SiH₄(g) → SiH₃* + H*", "note": "Its own record lists a doubt.", "r²SCAN+rVV10": -0.21, "HSE06-D3(BJ)": -0.27, "rev-vdW-DF2": -0.1, "RPBE": 0.23}, {"member": "Si₂H₆(g) → Si₂H₅* + H*", "note": "Its own record lists a doubt.", "r²SCAN+rVV10": -0.46, "HSE06-D3(BJ)": -0.6, "rev-vdW-DF2": -0.36, "RPBE": 0.28}], "agreement": {"margin": 0.03, "all methods but RPBE": {"on_each_member's_sign": {"agree": 8, "disagree": 0}, "on_each_pair's_order": {"agree": 25, "disagree": 0, "too_close_to_tell": 3}}, "all methods": {"on_each_member's_sign": {"agree": 2, "disagree": 6}, "on_each_pair's_order": {"agree": 18, "disagree": 4, "too_close_to_tell": 6}}, "HSE06-D3(BJ) against r²SCAN+rVV10": {"on_each_member's_sign": {"agree": 8, "disagree": 0}, "on_each_pair's_order": {"agree": 25, "disagree": 0, "too_close_to_tell": 3}, "mean_difference": -0.0712, "mean_absolute_difference_as_percent_of_the_mean_size": 14.7, "mean_absolute_difference_in_changes_between_members_as_percent_of_their_mean_size": 12.1}, "rev-vdW-DF2 against r²SCAN+rVV10": {"on_each_member's_sign": {"agree": 8, "disagree": 0}, "on_each_pair's_order": {"agree": 26, "disagree": 0, "too_close_to_tell": 2}, "mean_difference": 0.119, "mean_absolute_difference_as_percent_of_the_mean_size": 20.3, "mean_absolute_difference_in_changes_between_members_as_percent_of_their_mean_size": 8.4}, "RPBE against r²SCAN+rVV10": {"on_each_member's_sign": {"agree": 2, "disagree": 6}, "on_each_pair's_order": {"agree": 19, "disagree": 4, "too_close_to_tell": 5}, "mean_difference": 0.535, "mean_absolute_difference_as_percent_of_the_mean_size": 91.3, "mean_absolute_difference_in_changes_between_members_as_percent_of_their_mean_size": 18.4}}}, {"quantity": "the adsorption energy, in eV", "methods_and_checks": ["Plane-wave PAW DFT on slabs in the DFT code, with no zero-point terms. A learned potential proposed the structures, r²SCAN+rVV10 converged them, and any other method is a single point on those. This sort of step missed our check against measurements. Against 3 measured activation energies of hydrides' and HCl's sticking on Si(001) and Ge(001), with zero-point terms added and the lowest of our mechanisms for each, r²SCAN+rVV10 was off by 0.33 eV on average (98% of their mean size), and too low in each. On the same structures the error was 0.26 eV (77%) in HSE06-D3(BJ), 0.21 eV (62%) in rev-vdW-DF2, 0.19 eV (57%) in RPBE. An apparent activation energy of sticking is only a rough measure of the saddle's energy from the gas. RPBE has no dispersion term, so can put a state that dispersion binds, as it does a large adsorbed molecule, far too high. The methods' agreement is therefore also counted without it."], "members": [{"member": "AsH₃(g) → AsH₂* + H*", "r²SCAN+rVV10": -1.01, "HSE06-D3(BJ)": -1.18, "rev-vdW-DF2": -0.86, "RPBE": -0.45}, {"member": "BH₃(g) → BH₂* + H*", "note": "Its own record lists a doubt. In its lowest product a fragment is also bonded to a further atom of the surface, and other members may have missed such a form.", "r²SCAN+rVV10": -2.23, "HSE06-D3(BJ)": -2.18, "rev-vdW-DF2": -1.99, "RPBE": -1.69}, {"member": "GeH₄(g) → GeH₃* + H*", "r²SCAN+rVV10": -0.48, "HSE06-D3(BJ)": -0.59, "rev-vdW-DF2": -0.44, "RPBE": 0.07}, {"member": "PH₃(g) → PH₂* + H*", "r²SCAN+rVV10": -1.3, "HSE06-D3(BJ)": -1.41, "rev-vdW-DF2": -1.14, "RPBE": -0.73}, {"member": "SiH₂Cl₂(g) → SiHCl₂* + H*", "note": "Its own record lists a doubt.", "r²SCAN+rVV10": -0.51, "HSE06-D3(BJ)": -0.69, "rev-vdW-DF2": -0.5, "RPBE": 0.25}, {"member": "SiH₃CH₃(g) → SiH₂CH₃* + H*", "r²SCAN+rVV10": -0.64, "HSE06-D3(BJ)": -0.75, "rev-vdW-DF2": -0.6, "RPBE": 0.04}, {"member": "SiH₄(g) → SiH₃* + H*", "note": "Its own record lists a doubt.", "r²SCAN+rVV10": -0.41, "HSE06-D3(BJ)": -0.48, "rev-vdW-DF2": -0.36, "RPBE": 0.0}, {"member": "Si₂H₆(g) → Si₂H₅* + H*", "note": "Its own record lists a doubt.", "r²SCAN+rVV10": -0.63, "HSE06-D3(BJ)": -0.82, "rev-vdW-DF2": -0.62, "RPBE": 0.12}], "agreement": {"margin": 0.03, "all methods but RPBE": {"on_each_member's_sign": {"agree": 8, "disagree": 0}, "on_each_pair's_order": {"agree": 26, "disagree": 0, "too_close_to_tell": 2}}, "all methods": {"on_each_member's_sign": {"agree": 3, "disagree": 4, "too_close_to_tell": 1}, "on_each_pair's_order": {"agree": 20, "disagree": 7, "too_close_to_tell": 1}}, "HSE06-D3(BJ) against r²SCAN+rVV10": {"on_each_member's_sign": {"agree": 8, "disagree": 0}, "on_each_pair's_order": {"agree": 26, "disagree": 0, "too_close_to_tell": 2}, "mean_difference": -0.111, "mean_absolute_difference_as_percent_of_the_mean_size": 13.7, "mean_absolute_difference_in_changes_between_members_as_percent_of_their_mean_size": 13.1}, "rev-vdW-DF2 against r²SCAN+rVV10": {"on_each_member's_sign": {"agree": 8, "disagree": 0}, "on_each_pair's_order": {"agree": 26, "disagree": 0, "too_close_to_tell": 2}, "mean_difference": 0.0875, "mean_absolute_difference_as_percent_of_the_mean_size": 9.7, "mean_absolute_difference_in_changes_between_members_as_percent_of_their_mean_size": 14.7}, "RPBE against r²SCAN+rVV10": {"on_each_member's_sign": {"agree": 3, "disagree": 4, "too_close_to_tell": 1}, "on_each_pair's_order": {"agree": 20, "disagree": 5, "too_close_to_tell": 3}, "mean_difference": 0.603, "mean_absolute_difference_as_percent_of_the_mean_size": 66.9, "mean_absolute_difference_in_changes_between_members_as_percent_of_their_mean_size": 21.3}}}, {"quantity": "the reaction energy, in eV", "methods_and_checks": ["Plane-wave PAW DFT on slabs in the DFT code, with no zero-point terms. A learned potential proposed the structures, r²SCAN+rVV10 converged them, and any other method is a single point on those. This sort of step missed our check against measurements. Against 3 measured activation energies of hydrides' and HCl's sticking on Si(001) and Ge(001), with zero-point terms added and the lowest of our mechanisms for each, r²SCAN+rVV10 was off by 0.33 eV on average (98% of their mean size), and too low in each. On the same structures the error was 0.26 eV (77%) in HSE06-D3(BJ), 0.21 eV (62%) in rev-vdW-DF2, 0.19 eV (57%) in RPBE. An apparent activation energy of sticking is only a rough measure of the saddle's energy from the gas. RPBE has no dispersion term, so can put a state that dispersion binds, as it does a large adsorbed molecule, far too high. The methods' agreement is therefore also counted without it."], "members": [{"member": "AsH₃(g) → AsH₂* + H*", "r²SCAN+rVV10": -2.56, "HSE06-D3(BJ)": -2.62, "rev-vdW-DF2": -2.32, "RPBE": -1.93}, {"member": "BH₃(g) → BH₂* + H*", "note": "Its own record lists a doubt. In its lowest product a fragment is also bonded to a further atom of the surface, and other members may have missed such a form.", "r²SCAN+rVV10": -2.47, "HSE06-D3(BJ)": -2.34, "rev-vdW-DF2": -2.24, "RPBE": -1.85}, {"member": "GeH₄(g) → GeH₃* + H*", "r²SCAN+rVV10": -2.4, "HSE06-D3(BJ)": -2.44, "rev-vdW-DF2": -2.17, "RPBE": -1.82}, {"member": "PH₃(g) → PH₂* + H*", "r²SCAN+rVV10": -2.42, "HSE06-D3(BJ)": -2.45, "rev-vdW-DF2": -2.18, "RPBE": -1.8}, {"member": "SiH₂Cl₂(g) → SiHCl₂* + H*", "note": "Its own record lists a doubt. In RPBE another of its products lies lower.", "r²SCAN+rVV10": -2.5, "HSE06-D3(BJ)": -2.62, "rev-vdW-DF2": -2.3, "RPBE": -1.66}, {"member": "SiH₃CH₃(g) → SiH₂CH₃* + H*", "r²SCAN+rVV10": -2.38, "HSE06-D3(BJ)": -2.44, "rev-vdW-DF2": -2.15, "RPBE": -1.7}, {"member": "SiH₄(g) → SiH₃* + H*", "note": "Its own record lists a doubt.", "r²SCAN+rVV10": -2.31, "HSE06-D3(BJ)": -2.36, "rev-vdW-DF2": -2.08, "RPBE": -1.73}, {"member": "Si₂H₆(g) → Si₂H₅* + H*", "note": "Its own record lists a doubt.", "r²SCAN+rVV10": -2.62, "HSE06-D3(BJ)": -2.77, "rev-vdW-DF2": -2.39, "RPBE": -1.67}], "agreement": {"margin": 0.03, "all methods but RPBE": {"on_each_member's_sign": {"agree": 8, "disagree": 0}, "on_each_pair's_order": {"agree": 19, "disagree": 3, "too_close_to_tell": 6}}, "all methods": {"on_each_member's_sign": {"agree": 8, "disagree": 0}, "on_each_pair's_order": {"agree": 7, "disagree": 13, "too_close_to_tell": 8}}, "HSE06-D3(BJ) against r²SCAN+rVV10": {"on_each_member's_sign": {"agree": 8, "disagree": 0}, "on_each_pair's_order": {"agree": 19, "disagree": 3, "too_close_to_tell": 6}, "mean_difference": -0.0475, "mean_absolute_difference_as_percent_of_the_mean_size": 3.3, "mean_absolute_difference_in_changes_between_members_as_percent_of_their_mean_size": 72.5}, "rev-vdW-DF2 against r²SCAN+rVV10": {"on_each_member's_sign": {"agree": 8, "disagree": 0}, "on_each_pair's_order": {"agree": 23, "disagree": 0, "too_close_to_tell": 5}, "mean_difference": 0.229, "mean_absolute_difference_as_percent_of_the_mean_size": 9.3, "mean_absolute_difference_in_changes_between_members_as_percent_of_their_mean_size": 9.6}, "RPBE against r²SCAN+rVV10": {"on_each_member's_sign": {"agree": 8, "disagree": 0}, "on_each_pair's_order": {"agree": 12, "disagree": 9, "too_close_to_tell": 7}, "mean_difference": 0.688, "mean_absolute_difference_as_percent_of_the_mean_size": 28.0, "mean_absolute_difference_in_changes_between_members_as_percent_of_their_mean_size": 119.3}}}]}